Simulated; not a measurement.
{"formula": "La3YCo", "space_group": "C2/m", "property": "relaxed structure and formation energy", "method": {"name": "r²SCAN", "program": "dft", "known_error": "On alloys and other crystals with few anions or none in our tests, it missed measured formation enthalpies by 0.05 eV per atom and volumes by 1.5% on average. Its competing phases and elements may have used any of our builds. Put on one zero, their energies agreed within 0.13 meV per atom in nine of ten, but about one magnetic run in fifty ended in another state."}, "notes": ["A learned potential took the relaxation's first steps, and DFT finished it. No distortion of lower symmetry was looked for, except any that an order of spins or orbitals brings, so the crystal may be unstable against one.", "The hull is built from a list of measured and predicted phases of these elements, in the same method. Most of those were relaxed by a learned potential and then loosely by DFT, which in a few left the potential's cell as it was.", "In our tests the cohesive energies of 22 transition metals missed by 0.4 eV per atom on average, and a compound carries its elements' errors in proportion.", "The states at the Fermi level are averaged over about 0.1 eV.", "A label such as La1 counts that element's sites, in the structure's order.", "The crystal's structure is within 0.1 Å of space group Immm.", "The formation energy is relative to double hcp La, hcp Y (ferromagnetic in r²SCAN, unlike the real metal; the moments lower that metal by about 40 meV per Y atom) and ferromagnetic fcc Co (lower in r²SCAN than its usual form).", "Our list of phases has no other structure of this formula, so none was compared.", "r²SCAN puts the magnetic metals Cr, Fe and Co too low in energy beside many of their compounds, so one that has been made can seem unstable, most of all where that element is among its competing phases. In our tests, the formation energies of CoSb, Co₂P, Zr₂Co, HfCo₂, FeGe, FeSi and Cr₃Si lay about 0.1 to 0.2 eV per atom above measured ones, but those of Pt's alloys with Cr or Fe (CrPt₃, FePt, FePt₃ and Fe₃Pt) lay about as far below."], "caution": "Some of these results are doubtful; see the notes after them.", "values": {"formation_energy_eV_per_atom": -0.002, "energy_above_hull_meV_per_atom": 46, "cohesive_energy_eV_per_atom": 4.13, "band_gap_eV": 0.0, "states_at_fermi_level_per_eV_per_atom": 1.01, "unenhanced_sommerfeld_coefficient_mJ_per_K2_per_mol_of_atoms": 2.37, "density_g_per_cm3": 5.89, "volume_Å3_per_atom": 31.86, "magnetic_order": "none", "dimensions_of_bonding": 3, "is_polar": false, "nearest_neighbours_Å": {"La–Co": 2.48, "Y–Co": 2.9}, "neighbours": {"La1": "2 Co at 2.83 and 2.84 Å (64° apart), 9 La (1 at 3.26 and 8 at 3.77 to 3.86 Å) and 2 Y at 3.84 and 3.90 Å", "La2": "1 Co at 2.48 Å, 8 La at 3.48 to 4.16 Å and 4 Y (2 at 3.68, 1 at 3.93 and 1 at 3.94 Å) [1 more Co at 4.08 Å]", "Y": "2 Co at 2.90 and 2.91 Å (105° apart), 1 Y at 3.53 Å and 10 La at 3.68 to 3.94 Å", "Co": "4 La (2 at 2.48, 1 at 2.83 and 1 at 2.84 Å, the nearest two 169° apart), 2 Y at 2.90 and 2.91 Å and 1 Co at 3.02 Å"}, "lowest_mixture_of_other_formulas": [{"formula": "La4Co", "space_group": "I4_1/amd", "share_of_atoms": 0.75, "formation_energy_eV_per_atom": -0.05, "structure_is_from": "Alexandria"}, {"formula": "Y", "share_of_atoms": 0.15}, {"formula": "YCo", "space_group": "R-3m", "share_of_atoms": 0.1, "formation_energy_eV_per_atom": -0.116, "structure_is_from": "the Materials Project"}], "energy_above_that_mixture_meV_per_atom": 46}, "structure": {"cell": {"a": 11.1, "b": 10.341, "c": 7.642, "beta": 133.42}, "sites": [["La", "4i", 0.2023, 0, 0.2063], ["La", "8j", 0.0012, 0.2612, 0.7288], ["Y", "4i", 0.2812, 0, 0.7811], ["Co", "4i", 0.4982, 0, 0.3004]], "relaxed_in": "r²SCAN", "before_relaxation": {"source": "a calculated one from the Alexandria database", "space_group": "C2/m", "cell": {"a": 9.397, "b": 11.382, "c": 7.374, "beta": 125.9}, "sites": [["La", "4i", 0.1827, 0, 0.2643], ["La", "8j", 0.0117, 0.2801, 0.7406], ["Y", "4i", 0.2627, 0, 0.812], ["Co", "4i", 0.4961, 0, 0.3078]]}}, "notes_on_the_results": {"notes": ["The crystal's relaxation moved far from the starting structure.", "No lower state came from starting with parallel or opposed spins."]}, "run_times": {"relaxation_and_ground_state": ["The learned potential PET-OMat, first guess at the structure, which DFT may not use (10 atoms): 7 s on 4 vCPUs (Intel Xeon).", "r²SCAN single point, 4 runs (10 atoms): from 17 s (144 k-points, light settings) to 36 s (3×3×3 k-mesh, spin-polarised) on 4 vCPUs, summing to 1.7 min.", "r²SCAN single point, 8 runs (spin-polarised, light settings): from 19 s (10 atoms, 144 k-points) to 89 s (20 atoms, 72 k-points) on 16 vCPUs, summing to 5.3 min.", "r²SCAN relaxation, 4 runs (10 atoms): from 17 s (5×5×5 k-mesh, 5 steps) to 4.2 min (5×5×5 k-mesh, spin-polarised, 21 steps) on 16 vCPUs, summing to 9.2 min.", "r²SCAN single point with band energies (10 atoms, 144 k-points, bands at 213 k-points): 23 s on 16 vCPUs (AMD EPYC).", "Together these used 4.1 vCPU-hours."]}}